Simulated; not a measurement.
{"formula": "CuCl", "space_group": "F-43m", "property": "relaxed structure and ground state", "method": {"name": "r²SCAN", "program": "dft", "in_general": "The crystal is relaxed with density functional theory in a plane-wave PAW code, using r²SCAN, a meta-GGA functional, with spin. DFT starts from a learned potential's guess (PET-MAD or PET-OMat) where that lies near the starting structure, and from the starting structure too where the guess goes far. A few collinear magnetic orders are tried wherever a moment survives, and the relaxation keeps the starting symmetry unless such an order lowers it. All this is at 0 K, for perfectly ordered crystals, without zero-point energy, spin–orbit coupling, a Hubbard U or long-range dispersion forces.", "caveats": ["r²SCAN binds monovalent Cu in halides too weakly against divalent Cu and the metal, by 0.3 to 0.5 eV for each Cu atom in our tests against measurement. So it makes the real CuCl, CuBr and CuI unstable, and halides with less Cu too stable."]}, "notes": ["r²SCAN binds monovalent Cu in halides too weakly against divalent Cu and the metal, by 0.3 to 0.5 eV for each Cu atom in our tests against measurement. So it makes the real CuCl, CuBr and CuI unstable, and halides with less Cu too stable."], "structure": {"cell": {"a": 5.357}, "sites": [["Cu", "4a", 0, 0, 0], ["Cl", "4c", 0.25, 0.25, 0.25]], "relaxed_in": "r²SCAN", "starting_structure": "a measured one from the Crystallography Open Database", "before_relaxation": {"space_group": "F-43m", "cell": {"a": 5.42}, "sites": [["Cu", "4a", 0, 0, 0], ["Cl", "4c", 0.25, 0.25, 0.25]]}}, "values": {"volume_Å3_per_atom": 19.22, "density_g_per_cm3": 4.28, "formation_energy_eV_per_atom": -0.554, "cohesive_energy_eV_per_atom": 3.15, "band_gap_eV": 0.97, "least_direct_gap_eV": 0.97, "magnetic_order": "none"}, "measured": ["Measured at an unlisted temperature: a = 5.420 Å (Hull and Keen, Physical Review B, 1994; COD 9013925). The relaxed volume is 3.5% smaller."], "notes_on_the_results": {"notes": ["Relaxed CuCl: space group F-43m, 2 atoms in the primitive cell, 19.22 Å³ per atom, 4.28 g/cm³", "Neighbours: Cu has 4 Cl at 2.32 Å [CuCl₄ tetrahedron]. Cl has 4 Cu at 2.32 Å. The shortest Cu–Cu distance is 3.79 Å.", "Formation energy: −0.554 eV per atom, from fcc Cu (space group Fm-3m) and Cl₂ molecules.", "Magnetism: no moments. No lower state came from starting with parallel or opposed spins.", "Band gap (r²SCAN): 0.97 eV, direct, at Γ."]}, "run_times": {"this_calculation": ["r²SCAN single point, 6 runs: from 1 s (2 atoms, 8×8×8 k-mesh, light settings) to 10 s (4 atoms, 256 k-points, spin-polarised, light settings) on 4 vCPUs, summing to 20 s.", "r²SCAN relaxation (2 atoms, 8×8×8 k-mesh, 4 steps): 6 s on 4 vCPUs (Intel Xeon).", "r²SCAN single point with band energies, 2 runs (2 atoms, 8×8×8 k-mesh): 2 s (bands at 108 k-points) and 3 s (bands at 2 k-points) on 4 vCPUs (Intel Xeon).", "Together these used 2.1 vCPU-minutes."]}}